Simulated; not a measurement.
{"formula": "La2Au4ZnAl3", "space_group": "P-4m2", "property": "relaxed structure and formation energy", "method": {"name": "r²SCAN", "program": "our DFT code", "known_error": "On alloys and other crystals with few anions or none in our tests, it missed measured formation enthalpies by 0.05 eV per atom and volumes by 1.5% on average. Its competing phases and elements may have used any of our builds. Put on one zero, their energies agreed within 0.13 meV per atom in nine of ten, but about one magnetic run in fifty ended in another state."}, "notes": ["A learned potential took the relaxation's first steps, and DFT finished it. No distortion of lower symmetry was looked for, except any that an order of spins or orbitals brings, so the crystal may be unstable against one.", "The values with spin–orbit coupling rest on a further run, with no atom moved. All the others leave it out. In our tests on six compounds, our DFT code and VASP differed by 0.01 eV per atom on average in the coupling's effect on the formation energy.", "The hull is built from a list of measured and predicted phases of these elements, in the same method. Most of those were relaxed by a learned potential and then loosely by DFT, which in a few left the potential's cell as it was.", "In our tests the cohesive energies of 22 transition metals missed by 0.4 eV per atom on average, and a compound carries its elements' errors in proportion.", "The states at the Fermi level are averaged over about 0.1 eV.", "A label such as Au1 counts that element's sites, in the structure's order.", "The formation energy is relative to double hcp La, fcc Au, hcp Zn and fcc Al.", "Our list of phases has no other structure of this formula, so none was compared."], "values": {"formation_energy_eV_per_atom": -0.771, "energy_above_hull_meV_per_atom": 7, "cohesive_energy_eV_per_atom": 4.15, "band_gap_eV": 0.0, "states_at_fermi_level_per_eV_per_atom": 0.58, "unenhanced_sommerfeld_coefficient_mJ_per_K2_per_mol_of_atoms": 1.36, "density_g_per_cm3": 9.68, "volume_Å3_per_atom": 20.8, "magnetic_order": "none", "formation_energy_with_spin_orbit_eV_per_atom": -0.802, "band_gap_with_spin_orbit_eV": 0.0, "states_at_fermi_level_with_spin_orbit_per_eV_per_atom": 0.57, "dimensions_of_bonding": 3, "is_polar": false, "nearest_neighbours_Å": {"Au–Al": 2.52, "Au–Zn": 2.61, "La–Au": 3.39}, "neighbours": {"La": "8 Au (4 at 3.39 and 4 at 3.46 Å), 2 Zn at 3.40 Å and 6 Al (2 at 3.40 and 4 at 3.42 Å)", "Au1 and Au2": "4 Al at 2.60 Å, 4 Au at 3.16 Å and 4 La at 3.46 Å [distorted cuboctahedron]", "Au3": "3 Al (1 at 2.52 and 2 at 2.61 Å), 2 Zn at 2.61 Å and 4 La at 3.39 Å", "Zn": "4 Au at 2.61 Å, 4 Al at 3.16 Å and 4 La at 3.40 Å", "Al1": "4 Au at 2.61 Å, 4 Zn at 3.16 Å and 4 La at 3.40 Å", "Al2": "5 Au (1 at 2.52 and 4 at 2.60 Å) and 4 La at 3.42 Å"}, "lowest_mixture_of_other_formulas": [{"formula": "LaAu2Al2", "space_group": "P4/nmm", "share_of_atoms": 0.75, "formation_energy_eV_per_atom": -0.83, "structure_is_by_analogy": true}, {"formula": "LaAu2Zn2", "space_group": "I4/mmm", "share_of_atoms": 0.25, "formation_energy_eV_per_atom": -0.622, "structure_is_from": "OQMD"}], "energy_above_that_mixture_meV_per_atom": 7}, "structure": {"cell": {"a": 4.471, "c": 10.401}, "sites": [["La", "2g", 0, 0.5, 0.2533], ["Au", "1a", 0, 0, 0], ["Au", "1b", 0.5, 0.5, 0], ["Au", "2g", 0, 0.5, 0.6302], ["Zn", "1c", 0.5, 0.5, 0.5], ["Al", "1d", 0, 0, 0.5], ["Al", "2g", 0, 0.5, 0.8724]], "relaxed_in": "r²SCAN", "before_relaxation": {"source": "a calculated one from the Alexandria database", "space_group": "P-4m2", "cell": {"a": 4.505, "c": 10.434}, "sites": [["La", "2g", 0, 0.5, 0.2514], ["Au", "1a", 0, 0, 0], ["Au", "1b", 0.5, 0.5, 0], ["Au", "2g", 0, 0.5, 0.6309], ["Zn", "1c", 0.5, 0.5, 0.5], ["Al", "1d", 0, 0, 0.5], ["Al", "2g", 0, 0.5, 0.8722]]}}, "notes_on_the_results": {"notes": ["No lower state came from starting with parallel or opposed spins."]}, "run_times": {"relaxation_and_ground_state": ["The learned potential PET-MAD, first guess at the structure, which DFT may not use (10 atoms): 12 s on 4 vCPUs (AMD EPYC).", "Our DFT code, r²SCAN single point, 8 runs (10 atoms): from 12 s (192 k-points, light settings) to 36 s (192 k-points, spin-polarised, light settings) on 4 vCPUs (AMD EPYC), summing to 3.2 min.", "Our DFT code, r²SCAN single point, 4 runs (20 atoms, spin-polarised, light settings): from 18 s (98 k-points) to 28 s (96 k-points) on 16 vCPUs (AMD EPYC), summing to 89 s.", "Our DFT code, r²SCAN relaxation (10 atoms, 196 k-points, 5 steps): 12 s on 16 vCPUs (AMD EPYC).", "Our DFT code, r²SCAN single point with band energies (10 atoms, 256 k-points, bands at 121 k-points): 15 s on 16 vCPUs (AMD EPYC).", "Our DFT code, r²SCAN single point with density of states (10 atoms, 147 k-points, 1,176-point k-mesh for the density of states): 12 s on 16 vCPUs (AMD EPYC).", "Our DFT code, r²SCAN+SOC single point with density of states (10 atoms, 147 k-points, 1,176-point k-mesh for the density of states): 35 s on 16 vCPUs (AMD EPYC).", "Together these used 57 vCPU-minutes."]}}